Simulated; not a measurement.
{"formula": "CaAuSi", "space_group": "Imm2", "property": "orbital make-up of the electronic states", "method": {"name": "r²SCAN, with Löwdin's projections of the states", "program": "our DFT code", "known_error": "In our tests on 61 crystals, our DFT code and VASP agreed within 0.05 eV on a centre and 1 point on a share nine times in ten, but another choice of orbitals often changes a share by 10 to 60% of itself, and typically moves a centre by 0.1 eV, or by 0.3 for an early metal's d and 0.7 for a metal's p."}, "notes": ["Our DFT code projects the states on free atoms' orbitals, made orthogonal by Löwdin's method, and our own script averages over energy, so counts and shares are approximate.", "A shell's centre is the mean energy of the middle 80% of its filled states, over all its element's atoms, and its marks are the means around their 10% and 90% points. Its count includes its share of the bonds, so a formally empty shell has one too.", "Energies are from the Fermi level, and states are counted down to −12 eV, or −17 for Si 3p. A shell may have gaps between its marks, so its centre is a mean and needn't be a level. Weight in a distant band can pull a mark far out, and the centre too.", "Densities of states are of both spins, and are converged to about 5%, except beside narrow peaks and in dips. Those at the Fermi level are averaged over about 0.1 eV, so beside a steep edge they take in its tail.", "The rest of the states lies in shells that aren't named, such as most elements' outer s, or in no orbital, as between the atoms. Most metals' empty p shells aren't projected on, so their neighbours' counts and shares take in part of that weight.", "The empty d shell of Ca is projected on for the shares, and not for the counts.", "The d shell of Ca is wide enough to take in part of the neighbours' states, so its weight at the Fermi level can be too high.", "These states are calculated without spin–orbit coupling, which would split Au 5d."], "values": {"filled_shells": {"Au 5d": {"electrons_per_atom": 9.7, "centre_eV": -5.48, "lower_mark_eV": -6.3, "upper_mark_eV": -4.1}, "Si 3p": {"electrons_per_atom": 3.5, "centre_eV": -3.41, "lower_mark_eV": -6.7, "upper_mark_eV": -1.1}}, "states_at_the_fermi_level_per_eV_per_atom": 0.29, "mean_states_per_eV_per_atom_in_ranges_from_the_fermi_level": {"−1.5 to 0 eV": 0.25, "−0.3 to 0 eV": 0.25, "0 to 0.3 eV": 0.31, "0 to 1.5 eV": 0.36}, "shares_at_the_fermi_level_percent": {"Ca 3d": 37, "Si 3p": 20, "Au 5d": 5, "the rest": 39}, "states_at_the_fermi_level_per_eV_per_atom_of_its_element": {"Ca 3d": 0.32, "Au 5d": 0.041, "Si 3p": 0.17}}, "structure": {"cell": {"a": 4.445, "b": 7.085, "c": 7.632}, "sites": [["Ca", "2a", 0, 0, 0], ["Ca", "2b", 0, 0.5, 0.0755], ["Au", "4d", 0, 0.2221, 0.3745], ["Si", "4d", 0, 0.3207, 0.7071]], "relaxed_in": "r²SCAN", "starting_structure": "a calculated one from the Open Quantum Materials Database"}, "ground_state": {"method": "r²SCAN", "program": "our DFT code", "energy_above_hull_meV_per_atom": 0, "magnetic_order": "none"}, "notes_on_the_results": {"notes": ["Within 1.5 eV of the Fermi level the density of states, per eV and atom and averaged over about 0.1 eV, is highest (0.69) at +0.45 eV. It stays above half of that from +0.23 to +0.62 eV. Within 1.5 eV of the Fermi level it is lowest (0.096) at +0.85 eV."]}, "run_times": {"this_property": ["Our DFT code, r²SCAN single point with density of states, 2 runs (6 atoms, 9×9×9 k-mesh, 17×17×17 k-mesh for the density of states): 41 to 48 s each on 16 vCPUs (AMD EPYC).", "Of these, the runs added for the analysis of the shells (methods run: r²SCAN) used 11 vCPU-minutes.", "Of these, the runs added for the analysis of the Fermi level (methods run: r²SCAN) used 13 vCPU-minutes.", "A calculation may also rest on runs that weren't added for it."]}}